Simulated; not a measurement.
{"film": "amorphous In–Ga–Zn oxide (In:Ga:Zn = 3:2:1)", "defect": "an oxygen vacancy", "method": "Plane-wave PAW DFT in VASP 6.6.1, with the potentials In_d, Ga_d_GW, Zn, O and H, at 450 eV, in a periodic amorphous cell of about 72 metal atoms, made self-consistent at the one k-point (¼, ¼, ¼). Each run begins with a rough one in PBEsol, which in a charged cell gives a BRMIX warning, as it starts from neutral atoms. Every run is a single point at a structure that r²SCAN relaxed in our DFT code, in a cell that a learned potential had quenched. A defect's structure is a minimum from a search about one site. It needn't be the lowest there, nor its charge the stable one. The cell has one defect for about 100 O, and a uniform background cancels any charge. Its O are matched to the perfect film's by the least movement, which also names any vacant site, and a distance from the defect is from the nearest of that site and its H. The O K edge is the absorption of X-rays by one O's 1s electron, in the dipole approximation, as the mean of three polarisations. The cell is made self-consistent, without spin, with a whole 1s electron or half of one taken from that O and from the cell, in the meta-GGA r²SCAN or LAK. With that density held, the empty levels are found at four special k-points. A line's energy is its level, plus the cost in total energy of the whole hole in the same functional, plus one constant for each method, which puts crystalline ZnO's highest peak at 537.6 eV, the median of seven published spectra, which span 1.1 eV. Lines are Gaussians, 1 eV wide at half height, and there are no vibrations or excitations of a second electron. Everything is for 528 to 548 eV. The edge is where the cross-section first reaches 0.25 Mb, the mean energy is weighted by it, and a peak is a maximum that stands out by 3% of the highest. An initial-state shift is the depth of r²SCAN's 1s level with no hole, less the mean in the perfect cell. For that, the levels of the half of the atoms that lie furthest from the defect are aligned with the perfect cell's. The O is the hydroxyl's, or at a vacancy the one within 4 Å whose level the vacancy changes most, up or down. It's compared with the O at the same site of the perfect film. A film's spectrum would be the mean over all its O. In, Ga and Zn count as bonded to O within 2.65, 2.35 and 2.5 Å, and to H within 2.45, 2.2 and 2.25, and H to O within 1.3.", "film's_making": "The film is modelled by 8 cubic, periodic and stoichiometric cells of 174 atoms, with no surface and no hydrogen of their own. A learned potential cooled each from a melt, at 10 K/ps from 1,900 to 700 K, at no pressure. r²SCAN relaxed the cells to zero pressure, though a cube keeps a shear stress of about 1 GPa, and aged them: it put a vacancy (neutral, and +2) or a proton at each O, or a hydride beside each metal atom, relaxed, undid that and relaxed again, and kept any form that was over 0.04 eV lower with no O–O or metal–metal bond. A wider search can still find lower ones. A sputtered or ALD film isn't made so, and its structure may differ.", "known_errors": "At three sites in r²SCAN with a whole hole, a 3×3×3 mesh in place of the four k-points changed the cross-section by 1% on average, and moved the edge and peaks by at most 0.1 eV, though a faint peak can come or go. No larger cell was tried, and no second code has repeated a spectrum.", "lab_check": "Six measured peaks of crystalline β-Ga₂O₃, In₂O₃ and Mg(OH)₂ were compared with our nearest ones. On the scale that we had fixed beforehand, from the highest peaks of ZnO and MgO, r²SCAN's with a whole hole were 1.0 eV off on average, or 30% of the peaks' spacing, which misses our bar of 15%. That matched different peaks of MgO, so after seeing the spectra we set the scale here on ZnO alone. On it the miss is 0.5 eV (15%) with a whole hole in either functional, which is no fresh test. Half a hole does as well on the oxides, but gives no separate first peak in the hydroxide. The heights weren't checked, and we found no measured spectrum of a film like these or of a defect.", "series": "O K edges: oxygen vacancies in amorphous In–Ga–Zn oxide (In:Ga:Zn = 3:2:1)", "cell": {"name": "cell 6, site 108", "atoms_with_no_defect": "In36 Ga24 Zn12 O102", "side_Å": 13.09, "film's_density_g/cm³": 6.15}, "charge": "0", "metals_about_the_vacant_site_in_the_perfect_film": "InGa2", "atoms_within_4_Å_of_the_defect_or_described_below,_by_their_numbers_in_this_cell,_xyz_in_Å": "the vacant site: 0.00 0.00 0.00; Ga 41: 0.36 1.47 0.27; Ga 58: 0.41 -0.89 1.37; O 113: 0.86 -1.89 -1.35; In 17: -0.03 -0.47 -2.62; O 139: -1.19 -0.85 2.39; O 122: -1.76 0.63 -2.11; O 128: -0.28 2.70 -1.10; O 72: -0.33 2.35 1.78; O 76: 2.06 2.20 0.03; O 147: 2.06 -0.68 2.23; O 170: 0.83 -2.82 1.36; O 109: 1.58 0.92 -2.78; Ga 49: -3.15 0.02 -1.08; O 93: -3.31 0.54 0.68; Zn 61: 0.14 -3.52 -0.46; O 168: -2.99 -1.80 -0.77; In 34: -2.37 1.81 2.00; Ga 55: -1.77 2.54 -2.13; In 24: -2.77 -2.03 1.57; In 23: 3.22 1.59 -1.70; Ga 36: 2.57 -2.18 -2.13", "O": "atom 113", "is": "the most changed O within 4 Å", "neighbours_(and_how_many_O_each_metal_has)": "Ga at 1.90 Å (5 O), Zn at 1.99 Å (5 O), In at 2.10 Å (6 O)", "from_the_defect_Å": 2.47, "in_the_perfect_film": "Ga at 1.87 Å (5 O), Zn at 1.93 Å (5 O), In at 2.09 Å (5 O)", "moved_from_there_Å": 0.34, "initial-state_shift_in_r²SCAN_eV": -0.11, "of_which_the_change_from_the_perfect_film_eV": 0.34, "absorption_in_the_perfect_film": {"cross-section_in_Mb_at_every_0.5_eV_from_528_eV": {"r²SCAN, whole hole": "0.00 0.00 0.00 0.00 0.01 0.04 0.08 0.16 0.28 0.48 0.68 0.80 0.90 0.96 0.84 0.71 0.60 0.51 0.53 0.64 0.79 0.84 0.89 0.83 0.70 0.60 0.49 0.42 0.42 0.43 0.41 0.40 0.40 0.42 0.43 0.41 0.40 0.37 0.36 0.35 0.32", "r²SCAN, half a hole": "0.00 0.00 0.00 0.01 0.03 0.07 0.12 0.20 0.32 0.45 0.58 0.68 0.81 0.92 0.92 0.80 0.65 0.63 0.70 0.80 0.85 0.90 1.03 1.04 0.96 0.78 0.64 0.55 0.53 0.52 0.50 0.50 0.52 0.52 0.51 0.50 0.46 0.44 0.43 0.40 0.36", "LAK, whole hole": "0.00 0.00 0.00 0.00 0.01 0.04 0.09 0.16 0.30 0.51 0.71 0.80 0.86 0.91 0.80 0.69 0.59 0.49 0.50 0.60 0.75 0.81 0.86 0.80 0.68 0.59 0.48 0.41 0.41 0.42 0.40 0.38 0.40 0.42 0.41 0.40 0.39 0.36 0.35 0.34 0.31"}, "peaks_in_eV_(and_Mb)": {"r²SCAN, whole hole": "534.4 (0.96), 539.1 (0.89), 544.8 (0.43)", "r²SCAN, half a hole": "534.7 (0.94), 539.3 (1.05), 544.3 (0.53)", "LAK, whole hole": "534.4 (0.92), 539.0 (0.86), 544.6 (0.42)"}, "edge_eV": {"r²SCAN, whole hole": 531.9, "r²SCAN, half a hole": 531.73, "LAK, whole hole": 531.86}, "mean_energy_eV": {"r²SCAN, whole hole": 538.79, "r²SCAN, half a hole": 539.09, "LAK, whole hole": 538.76}}, "absorption_with_the_defect": {"cross-section_in_Mb_at_every_0.5_eV_from_528_eV": {"r²SCAN, whole hole": "0.00 0.00 0.00 0.00 0.01 0.04 0.12 0.24 0.36 0.52 0.69 0.90 1.13 1.19 0.97 0.73 0.57 0.46 0.48 0.59 0.69 0.67 0.71 0.70 0.56 0.48 0.44 0.44 0.44 0.42 0.39 0.39 0.39 0.38 0.37 0.34 0.32 0.32 0.33 0.34 0.34", "r²SCAN, half a hole": "0.00 0.00 0.00 0.01 0.04 0.09 0.16 0.26 0.39 0.52 0.61 0.80 1.09 1.23 1.12 0.91 0.68 0.59 0.67 0.80 0.80 0.80 0.92 0.85 0.70 0.60 0.58 0.56 0.52 0.49 0.49 0.48 0.47 0.47 0.43 0.39 0.37 0.38 0.38 0.36 0.36", "LAK, whole hole": "0.00 0.00 0.00 0.00 0.01 0.05 0.13 0.24 0.37 0.54 0.72 0.91 1.09 1.13 0.92 0.69 0.56 0.45 0.45 0.55 0.64 0.64 0.68 0.69 0.55 0.47 0.44 0.43 0.42 0.40 0.38 0.38 0.38 0.38 0.37 0.33 0.31 0.32 0.34 0.35 0.34"}, "peaks_in_eV_(and_Mb)": {"r²SCAN, whole hole": "534.3 (1.20), 539.2 (0.72)", "r²SCAN, half a hole": "534.5 (1.23), 537.7 (0.82), 539.1 (0.92)", "LAK, whole hole": "534.3 (1.14), 539.3 (0.71)"}, "edge_eV": {"r²SCAN, whole hole": 531.56, "r²SCAN, half a hole": 531.47, "LAK, whole hole": 531.53}, "mean_energy_eV": {"r²SCAN, whole hole": 538.39, "r²SCAN, half a hole": 538.57, "LAK, whole hole": 538.37}}, "change_from_the_perfect_film_eV": {"edge": {"r²SCAN, whole hole": -0.34, "r²SCAN, half a hole": -0.26, "LAK, whole hole": -0.32}, "mean energy": {"r²SCAN, whole hole": -0.41, "r²SCAN, half a hole": -0.52, "LAK, whole hole": -0.39}}, "run_times": ["r²SCAN ground state, with core levels and field gradients, in VASP, 2 runs (173 to 174 atoms): 574 to 1,044 s each on 16 vCPUs (AMD EPYC, Intel Xeon).", "r²SCAN single point with a core hole, and its absorption at that density, in VASP, 2 runs (173 to 174 atoms): 2,270 to 5,335 s each on 16 vCPUs (AMD EPYC).", "r²SCAN single point with half a core hole, and its absorption at that density, in VASP, 2 runs (173 to 174 atoms): 1,133 to 4,188 s each on 16 vCPUs (AMD EPYC).", "LAK single point with a core hole, and its absorption at that density, in VASP, 2 runs (173 to 174 atoms): 1,159 to 4,045 s each on 16 vCPUs (AMD EPYC).", "LAK ground state, with core levels and field gradients, in VASP, 2 runs (173 to 174 atoms): 764 to 831 s each on 16 vCPUs (AMD EPYC)."]}